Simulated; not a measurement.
{"formula": "Mn2Ti3O8", "space_group": "C2/m", "property": "band gap and magnetic moments under pressure", "method": {"name": "r²SCAN+U (U = 1.7 eV on Mn and 1.4 eV on Ti), from cells of slightly less and more volume with the shape and atoms relaxed, at 0 K", "program": "dft", "known_error": "In our tests of r²SCAN on nine mostly stiff crystals without moments, the gap's dE/d ln V was on average 1.0 eV from the measured one and its dE/dP 7 meV per GPa, though a soft crystal's error per GPa can be many times that, and those tests say nothing of a magnet's slopes."}, "notes": ["The remaining notes are on the crystal's structure and ground state.", "In our tests on oxides of divalent Mn or Ni, the gap in r²SCAN with a U was mostly too narrow, by up to 1.8 eV.", "r²SCAN+U can choose the wrong magnetic order, or give one to a crystal that really has none."], "structure": {"cell": {"a": 10.562, "b": 5.985, "c": 5.001, "beta": 111.04}, "sites": [["Mn", "4i", 0.2795, 0, 0.845], ["Ti", "2a", 0, 0, 0], ["Ti", "4h", 0, 0.2661, 0.5], ["O", "4i", 0.1042, 0, 0.413], ["O", "4i", 0.3953, 0, 0.5705], ["O", "8j", 0.1116, 0.2245, 0.9016]], "relaxed_in": "r²SCAN+U (U = 1.7 eV on Mn and 1.4 eV on Ti)", "starting_structure": "a calculated one from the Alexandria database"}, "values": {"gap_slope_with_pressure_meV_per_GPa": -17.9, "gap_slope_with_log_volume_eV": 2.73, "least_direct_gap_slope_with_log_volume_eV": 2.84, "log_moment_slope_with_log_volume": 0.07, "hydrostatic_bulk_modulus_GPa": 152}, "ground_state": {"method": "r²SCAN+U", "program": "dft", "energy_above_hull_meV_per_atom": 35, "band_gap_eV": 2.06, "magnetic_order": "antiferromagnetic"}, "notes_on_the_results": {"notes": ["With 2% less and more volume (steps of 0.02 in ln V), and the shape and atoms relaxed, in the same magnetic order, the pressure changes by +3.21 and −2.88 GPa, which is a bulk modulus of 152 GPa. Each 1% of volume changes a by 0.35%, b by 0.25% and c by 0.27%, and the angles too.", "The r²SCAN+U gap changes by −56 meV when squeezed and by +53 meV when stretched, so dE/d ln V is 2.73 eV and dE/dP is −17.9 meV per GPa.", "The least direct gap changes by −58 meV when squeezed and by +55 meV when stretched, so its dE/d ln V is 2.84 eV and its dE/dP is −18.6 meV per GPa.", "The integral of the spin density's size, which is 0.76 μB per atom, changes by −0.14% when squeezed and by +0.13% when stretched, so d ln m/d ln V is 0.07."]}, "run_times": {"this_property": ["r²SCAN+U relaxation in a fixed cell, 7 runs (26 atoms, 160 k-points, spin-polarised): from 28 s (2 steps) to 2.1 min (5 steps) on 16 vCPUs (AMD EPYC), summing to 9.1 min.", "r²SCAN+U single point with band energies, 3 runs (26 atoms, 160 k-points, spin-polarised): from 37 s to 41 s (both of those: bands at 40 k-points) on 16 vCPUs (AMD EPYC), summing to 1.9 min.", "Together these used 3.0 vCPU-hours."]}}